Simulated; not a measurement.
{"formula": "Rb4Fe2O5", "space_group": "C2/c", "property": "magnetic ground state among collinear orders", "method": {"name": "r²SCAN+U (U = 2.5 eV on Fe)", "program": "dft", "known_error": "On oxides and halides with a U in our tests, it told rightly whether a magnet has a net moment or is an antiferromagnet in 158 of 184, missed measured ordered moments by 0.3 μB on average, and gave an order to 10 of 11 that really have none. Its competing phases and elements may have used one too. Put on one zero, their energies agreed within 0.13 meV per atom in nine of ten, but about one magnetic run in fifty ended in another state."}, "notes": ["The moments are spins alone, and a site's is that within a sphere whose radius is about 0.4 of its atom's shortest bond.", "A label such as O3 counts that element's sites, in the structure's order.", "In our tests on oxides, the gap in r²SCAN with a U missed measured ones by 0.5 eV on average, and was about as often too wide as too narrow."], "caution": "Some of these results are doubtful; see the notes after them.", "values": {"magnetic_order": "antiferromagnetic", "kind_of_order_is_decided_in_this_method": true, "net_moment_μB_per_formula_unit": 0.0, "site_moments_μB": {"Fe": [3.6, -3.6], "O3": [0.24, -0.24]}, "list_of_orders": [{"order": "spins opposed in all of the Fe–Fe pairs at 2.73 Å, all at 3.80 Å, all at 5.90 Å and none at 6.12 Å", "energy_meV_per_magnetic_atom": -137}, {"order": "the ground state's order (spins opposed in all of the Fe–Fe pairs at 2.73 Å, all at 3.80 Å, all at 5.90 Å and all at 6.12 Å)", "energy_meV_per_magnetic_atom": -137}, {"order": "spins opposed in all of the Fe–Fe pairs at 2.73 Å, all at 3.80 Å, none at 5.90 Å and half at 6.12 Å", "energy_meV_per_magnetic_atom": -137}, {"order": "spins opposed in none of the Fe–Fe pairs at 2.73 Å, all at 3.80 Å, all at 5.90 Å and half at 6.12 Å", "energy_meV_per_magnetic_atom": -82}, {"order": "parallel spins", "energy_meV_per_magnetic_atom": 0}]}, "structure": {"cell": {"a": 7.122, "b": 17.53, "c": 7.255, "beta": 104.42}, "sites": [["Rb", "4e", 0, 0.0216, 0.25], ["Rb", "4e", 0, 0.4632, 0.25], ["Rb", "8f", 0.1466, 0.3211, 0.6133], ["Fe", "8f", 0.1494, 0.1549, 0.9032], ["O", "4c", 0.25, 0.25, 0], ["O", "8f", 0.1284, 0.1481, 0.6324], ["O", "8f", 0.2172, 0.4228, 0.9578]], "relaxed_in": "r²SCAN+U (U = 2.5 eV on Fe)", "starting_structure": "a calculated one from the Materials Project"}, "ground_state": {"method": "r²SCAN+U", "program": "dft", "energy_above_hull_meV_per_atom": 0}, "notes_on_the_results": {"notes": ["By their coarse meshes of k-points, the list's energies can be several meV off.", "Learned potentials relaxed some other structures of this formula and put them higher, and DFT didn't calculate them, so one may still be lower.", "Spins are opposed in all of the Fe–Fe pairs at 2.67 Å and in all at 3.76 Å. The spins form alternating (100) layers, 1.4 to 2.1 Å apart. The pairs that O bridges at over 140° are Fe–O–Fe at 3.76 Å (180°), all opposed.", "This is the lowest state found from 14 collinear starts. The list's distances and energies, per Fe, are from rougher runs with fewer k-points, on the structure relaxed from parallel spins. With the two compared states relaxed and with the full k-points, this state lies 149 meV per Fe below parallel spins. The order that is lowest in the list has no final run to set against this one, so the pattern of the opposed spins is in doubt. The list leaves out further states, from −82 up."]}}